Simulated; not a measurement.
{"formula": "NaCo2(SO3)2(OH)·H2O", "space_group": "P-1", "property": "relaxed structure and formation energy", "method": {"name": "r²SCAN+U+rVV10 (U = 2.3 eV on Co)", "program": "dft", "known_error": "On oxides and halides with a U in our tests, it missed measured formation enthalpies by 0.03 eV per atom and volumes by 2% on average. Its competing phases and elements may have used one too. Put on one zero, their energies agreed within 0.13 meV per atom in nine of ten, but about one magnetic run in fifty ended in another state."}, "notes": ["The hull is built from a list of measured and predicted phases of these elements, in the same method. Most of those were relaxed by a learned potential and then loosely by DFT, which in a few left the potential's cell as it was.", "The energies of the metals with a U, and of O₂, F₂ and Cl₂, each have a shift that is fitted to measured formation enthalpies.", "A label such as Co1 counts that element's sites, in the structure's order.", "The formation energy is relative to bcc Na, Co's fitted energy, H₂ molecules, orthorhombic S₈ and O₂'s fitted energy.", "Our list of phases has no other structure of this formula, so none was compared.", "In our tests on oxides, the gap in r²SCAN with a U missed measured ones by 0.5 eV on average, and was about as often too wide as too narrow.", "r²SCAN+U+rVV10 can choose the wrong magnetic order, or give one to a crystal that really has none."], "caution": "Some of these results are doubtful; see the notes after them.", "values": {"formation_energy_eV_per_atom": -1.377, "energy_above_hull_meV_per_atom": 78, "band_gap_eV": 3.31, "gap_is_direct": false, "least_direct_gap_eV": 3.43, "density_g_per_cm3": 3.2, "volume_Å3_per_atom": 10.89, "magnetic_order": "ferrimagnetic", "kind_of_order_is_decided_in_this_method": true, "net_moment_μB_per_formula_unit": 0.0, "dimensions_of_bonding": 2, "is_polar": false, "nearest_neighbours_Å": {"H–O": 0.97, "S–O": 1.51, "Co–O": 2.04, "Na–O": 2.34}, "neighbours": {"Na": "7 O (5 at 2.34 to 2.49 and 2 at 2.82 to 2.94 Å) [1 more O at 3.28 Å]", "Co1 and Co2": "6 O at 2.07 to 2.18 Å [CoO₆ octahedron, angles 80 to 100°]", "Co3": "6 O at 2.04 to 2.13 Å [CoO₆ octahedron, angles 79 to 104°]", "H1": "1 O at 0.98 Å, facing 1 O at 1.74 Å (O–H···O 161°)", "H2 and H3": "1 O at 0.97 to 0.98 Å, facing 1 O at 1.78 to 1.86 Å (O–H···O 159°)", "S1 and S2": "3 O at 1.51 to 1.57 Å", "O1": "1 S at 1.55 Å, 1 Co at 2.05 Å (S–O–Co 121°) and 2 Na at 2.34 and 2.47 Å", "O2": "2 H at 0.98 Å (107° apart) and 1 Co at 2.13 Å", "O3": "1 H at 0.97 Å and 3 Co (1 at 2.04, 1 at 2.07 and 1 at 2.10 Å)", "O4": "1 S at 1.57 Å, 2 Co at 2.09 and 2.12 Å and 1 Na at 2.44 Å", "O5 and O7": "1 S at 1.51 to 1.54 Å, 1 Co at 2.08 to 2.18 Å and 1 Na at 2.42 to 2.49 Å", "O6": "1 S at 1.53 Å, 1 Co at 2.15 Å (S–O–Co 127°) and 1 Na at 2.82 Å", "O8": "1 S at 1.54 Å, 2 Co at 2.11 and 2.12 Å and 1 Na at 2.94 Å"}, "shortest_distances_of_other_pairs_Å": {"Na–S": 3.02, "Co–Co": 3.14, "Na–Na": 3.39, "Na–Co": 3.45}, "lowest_mixture_of_other_formulas": [{"formula": "NaCo2(SO4)2(OH)·H2O", "space_group": "Cm", "share_of_atoms": 0.675, "formation_energy_eV_per_atom": -1.534, "structure_is_from": "the Materials Project"}, {"formula": "Na2Co(SO4)2·4H2O", "space_group": "P2_1/c", "share_of_atoms": 0.156, "formation_energy_eV_per_atom": -1.478, "structure_is_from": "the Materials Project"}, {"formula": "Co(OH)2", "space_group": "C2/m", "share_of_atoms": 0.062, "formation_energy_eV_per_atom": -1.151}, {"formula": "CoS", "space_group": "F-43m", "share_of_atoms": 0.062, "formation_energy_eV_per_atom": -0.434, "structure_is_from": "our own calculations"}, {"formula": "Na2SO4", "space_group": "Fddd", "share_of_atoms": 0.044, "formation_energy_eV_per_atom": -2.039, "structure_is_from": "the Materials Project"}], "energy_above_that_mixture_meV_per_atom": 78}, "measured": ["Measured at an unlisted temperature: a = 6.321 Å, b = 7.827 Å, c = 8.898 Å, α = 98.91°, β = 109.81° and γ = 112.61° (Chilas et al., Dalton Transactions, 2010; COD 7024728). The relaxed volume is 3.5% smaller. In the measured cell, the relaxed fractional coordinates put every atom within 0.19 Å of its measured place.", "Measured: volume 11.29 Å³/atom (293 K, diffraction)."], "structure": {"cell": {"a": 6.283, "b": 7.711, "c": 8.779, "alpha": 100.19, "beta": 109.44, "gamma": 112.18}, "sites": [["Na", "2i", 0.0752, 0.1807, 0.4131], ["Co", "1a", 0, 0, 0], ["Co", "1d", 0.5, 0, 0], ["Co", "2i", 0.3169, 0.8293, 0.3085], ["H", "2i", 0.0519, 0.5541, 0.771], ["H", "2i", 0.1147, 0.7116, -0.0029], ["H", "2i", 0.2002, 0.4495, 0.2258], ["S", "2i", 0.2527, 0.2573, 0.7993], ["S", "2i", 0.4352, 0.6938, 0.6531], ["O", "2i", 0.0172, 0.8359, 0.351], ["O", "2i", 0.09, 0.5135, 0.201], ["O", "2i", 0.2107, 0.8519, 0.0695], ["O", "2i", 0.2289, 0.0791, 0.8672], ["O", "2i", 0.2891, 0.2565, 0.2308], ["O", "2i", 0.3186, 0.741, 0.7727], ["O", "2i", 0.4121, 0.2592, 0.702], ["O", "2i", 0.4717, 0.8581, 0.5716]], "relaxed_in": "r²SCAN+U+rVV10 (U = 2.3 eV on Co)", "before_relaxation": {"source": "a measured one from the Crystallography Open Database", "space_group": "P-1", "cell": {"a": 6.321, "b": 7.827, "c": 8.898, "alpha": 98.91, "beta": 109.81, "gamma": 112.61}, "sites": [["Na", "2i", 0.0553, 0.1753, 0.409], ["Co", "1a", 0, 0, 0], ["Co", "1d", 0.5, 0, 0], ["Co", "2i", 0.3186, 0.8306, 0.3109], ["H", "2i", 0.0256, 0.5503, 0.7553], ["H", "2i", 0.128, 0.739, 0.005], ["H", "2i", 0.1921, 0.4411, 0.2109], ["S", "2i", 0.2633, 0.2541, 0.7965], ["S", "2i", 0.4376, 0.7026, 0.6589], ["O", "2i", 0.0095, 0.8212, 0.3414], ["O", "2i", 0.1046, 0.519, 0.21], ["O", "2i", 0.2091, 0.8482, 0.0711], ["O", "2i", 0.2301, 0.0817, 0.8703], ["O", "2i", 0.2849, 0.2473, 0.2264], ["O", "2i", 0.3223, 0.7487, 0.777], ["O", "2i", 0.3953, 0.2317, 0.6914], ["O", "2i", 0.4685, 0.8616, 0.5767]]}}, "notes_on_the_results": {"notes": ["One compound that might be among its lowest competing phases, Co₉S₈ (structure by analogy, space group C222, with 34 atoms in its primitive cell), went uncalculated, so the energy above the hull may be too low.", "DFT reaches this structure both by itself and after a learned potential has taken the relaxation's first steps. No distortion of lower symmetry was looked for, except any that an order of spins or orbitals brings, so the crystal may be unstable against one.", "The strongest bonds, judged by their lengths, form layers, and the shortest contact between those is H–O at 1.74 Å. Between atoms other than H it is O–O at 2.69 Å.", "The relaxed crystal is itself among the listed phases, and the Materials Project or the COD lists a sample in its space group.", "Its opposed Co moments are equal, as in an antiferromagnet, and it counts as ferrimagnetic only because no symmetry relates their sites.", "Occupations of the d shells' natural orbitals, out of 1 for each spin, with U = 2.3 eV on Co: Co1, majority 1.00 × 3, 0.99 × 2 and minority 0.99 × 2, 0.13, 0.09, 0.03; Co2, majority 1.00 × 3, 0.99 × 2 and minority 1.00, 0.99, 0.12, 0.10, 0.03; Co3, majority 1.00 × 3, 0.99 × 2 and minority 1.00, 0.99, 0.11, 0.10, 0.04.", "The electrons with a U may settle in several states, and this is the lowest that a search found in this cell.", "The band gap runs from the top of the valence bands at the zone-boundary point k = (0.5, −0.5, 0) in the spin of the positive moments to the bottom of the conduction bands at the zone-boundary point k = (0, 0.5, 0) in the other. The least direct gap within one spin lies at the zone-boundary point k = (0.5, −0.5, 0). Here k is in the reciprocal axes of the conventional cell."]}, "run_times": {"relaxation_and_ground_state": ["The learned potential PET-OMat, first guess at the structure, which DFT may not use (32 atoms): 11 s on 4 vCPUs (Intel Xeon).", "r²SCAN+U+rVV10 single point, 31 runs: from 11 s (32 atoms, 36 k-points, light settings) to 34 s (64 atoms, 18 k-points, spin-polarised, light settings) on 16 vCPUs (AMD EPYC), summing to 11 min.", "r²SCAN+U+rVV10 search for the lowest filling of the orbitals, 2 runs (32 atoms, 8 k-points, spin-polarised, light settings): 2.6 to 3.1 min each on 16 vCPUs (AMD EPYC).", "r²SCAN+U+rVV10 search for the lowest filling of the orbitals (32 atoms, 8 k-points, spin-polarised, light settings): 68 s on 4 vCPUs (AMD EPYC).", "r²SCAN+U+rVV10 relaxation, 6 runs (spin-polarised): from 32 s (32 atoms, 24 k-points, 7 steps) to 2.3 min (64 atoms, 72 k-points, 5 steps) on 16 vCPUs (AMD EPYC), summing to 7.5 min.", "r²SCAN+U+rVV10 single point with band energies, 2 runs (32 atoms, 144 k-points, spin-polarised): 58 s (bands at 59 k-points) and 1.7 min (bands at 126 k-points) on 16 vCPUs (AMD EPYC).", "Together these used 7.2 vCPU-hours."]}}